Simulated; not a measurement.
{"formula": "KHC4O4Cl2", "space_group": "P1", "property": "spontaneous polarisation and its reversal", "method": {"name": "r²SCAN, by the Berry phase along a path from a relaxed non-polar structure, at 0 K", "program": "The DFT code, with our own scripts for that structure, the path, the branch and the barrier", "known_error": "In our only test against measurement of a route that moves protons, the tilting of thiourea's molecules, the polarisation was 1.9 times the measured one, and in ice a route that passes them between molecules gave one opposite to the molecules' own dipoles."}, "notes": ["The polarisation is the change from the reference, a non-polar structure halfway to the reversed crystal, on the one branch that the Berry phase follows over 5 points of a path from there to the crystal, which are interpolated and not relaxed. It is the charge that this route carries, and one that moves other atoms, or turns whole molecules, can give another size or the opposite sign.", "Protons move on this route. One that turns whole molecules or groups right over isn't tried, and may be far easier, with a polarisation of another size or the opposite sign.", "The components add as vectors along the cell's oblique axes, and so aren't projections.", "The reference was relaxed with its symmetry held, and is given with its own axes, origin and order of sites.", "The shifts of the crystal's sites run from the reference to the crystal, and are measured from the mean of the O atoms.", "The reference is the top of the path. Another route could be easier.", "The ideal field comes from the path's steepest slope of the energy against the polarisation, with the whole crystal turning over at once. Real crystals switch at far lower fields, by moving the walls between domains, if they don't break down first.", "References were sought only in the crystal's primitive cell. An antipolar order that needs a larger cell wasn't tried, and could lie far lower, even below the crystal.", "The remaining notes are on the crystal's structure and ground state.", "The gap in r²SCAN is typically 20 to 30% too narrow, by our tests."], "caution": "Some of these results are doubtful; see the notes after them.", "values": {"spontaneous_polarisation_μC_per_cm2": 4.7, "switching_barrier_upper_bound_meV_per_atom": 0.9, "polar_well_depth_upper_bound_meV_per_atom": 0.9, "ideal_switching_field_upper_bound_MV_per_cm": 3.2, "its_components_along_the_axes_μC_per_cm2": {"a": 1.2, "b": 1.8, "c": -4.5}, "quanta_between_branches_μC_per_cm2": {"a": 23.2, "b": 35.8, "c": 40.7}, "shifts_along_the_polarisation_Å": {"K1": 0.04, "K2": 0.03, "H1": 0.1, "H2": 0.16, "C1": 0.0, "C2": 0.0, "C3": 0.04, "C4": -0.01, "C5": -0.01, "C6": 0.01, "C7": 0.0, "C8": -0.01, "O1": 0.01, "O2": -0.04, "O3": 0.02, "O4": 0.03, "O5": -0.01, "O6": 0.02, "O7": -0.03, "O8": 0.0, "Cl1": -0.02, "Cl2": 0.0, "Cl3": -0.02, "Cl4": -0.02}, "reference_band_gap_eV": 3.52, "reference_energy_above_the_crystal_meV_per_atom": 0.9, "reference_structure": {"space_group": "P-1", "cell": {"a": 5.1, "b": 7.863, "c": 8.861, "alpha": 81.49, "beta": 84.53, "gamma": 89.83}, "sites": [["K", "2i", 0.1976, 0.6527, 0.8783], ["H", "1a", 0, 0, 0], ["H", "1h", 0.5, 0.5, 0.5], ["C", "2i", 0.3051, 0.7315, 0.311], ["C", "2i", 0.3125, 0.1393, 0.8645], ["C", "2i", 0.3553, 0.5496, 0.28], ["C", "2i", 0.4491, 0.8706, 0.2471], ["O", "2i", 0.1989, 0.9934, 0.9161], ["O", "2i", 0.242, 0.28, 0.8984], ["O", "2i", 0.2716, 0.5009, 0.1679], ["O", "2i", 0.4745, 0.4511, 0.3797], ["Cl", "2i", 0.0347, 0.7429, 0.4391], ["Cl", "2i", 0.367, 0.0706, 0.2934]]}}, "structure": {"cell": {"a": 5.086, "b": 7.863, "c": 8.936, "alpha": 81.29, "beta": 84.57, "gamma": 89.57}, "sites": [["K", "1a", 0, 0, 0], ["K", "1a", 0.3991, 0.3066, 0.7583], ["H", "1a", 0.2245, 0.6564, 0.8742], ["H", "1a", 0.6985, 0.1508, 0.3627], ["C", "1a", 0.5009, 0.387, 0.1943], ["C", "1a", 0.5196, 0.7957, 0.7498], ["C", "1a", 0.5527, 0.2074, 0.1601], ["C", "1a", 0.6453, 0.5259, 0.1319], ["C", "1a", 0.756, 0.7854, 0.6394], ["C", "1a", 0.8463, 0.1087, 0.6036], ["C", "1a", 0.8855, 0.5167, 0.0202], ["C", "1a", 0.8986, 0.9252, 0.5756], ["O", "1a", 0.4034, 0.6479, 0.7989], ["O", "1a", 0.4471, 0.9336, 0.7876], ["O", "1a", 0.4712, 0.1573, 0.05], ["O", "1a", 0.6738, 0.1043, 0.2592], ["O", "1a", 0.7247, 0.2031, 0.5053], ["O", "1a", 0.9336, 0.1563, 0.7153], ["O", "1a", 0.9537, 0.3736, 0.9892], ["O", "1a", 0.9973, 0.6607, 0.9678], ["Cl", "1a", 0.1684, 0.9119, 0.4482], ["Cl", "1a", 0.2301, 0.3946, 0.3223], ["Cl", "1a", 0.5629, 0.7249, 0.1795], ["Cl", "1a", 0.8376, 0.5851, 0.5934]], "relaxed_in": "r²SCAN", "starting_structure": "a measured one from the Crystallography Open Database"}, "ground_state": {"method": "r²SCAN", "program": "dft", "energy_above_hull_meV_per_atom": 246, "magnetic_order": "none"}, "notes_on_the_results": {"notes": ["So low a barrier is near the least that the calculation resolves, and heat or zero-point motion may leave the real crystal non-polar.", "The path has a gap at every point that was calculated.", "The search went on to far references, which take a large shear, or a shift of over 1.2 Å for some atom or 0.56 Å as a root mean square, but any that DFT was given couldn't be relaxed, or changed too far as it relaxed."]}, "run_times": {"this_property": ["r²SCAN relaxation, 7 runs (24 atoms): from 15 s (30 k-points, 8 steps) to 79 s (90 k-points, 13 steps) on 16 vCPUs (AMD EPYC), summing to 5.9 min.", "r²SCAN single point (24 atoms, 120 k-points): 14 s on 16 vCPUs (AMD EPYC).", "r²SCAN single point with band energies, 3 runs (24 atoms, 36 k-points): from 8 s (bands at 15 k-points) to 15 s (bands at 111 k-points) on 16 vCPUs (AMD EPYC), summing to 33 s.", "r²SCAN single point with Berry-phase polarisation, 5 runs (24 atoms, 60 k-points): 8 to 14 s each on 16 vCPUs (AMD EPYC), summing to 59 s.", "The learned potential PET-OMat, screening of polarisation-switching paths (24 atoms, 2 paths): 59 s on 4 vCPUs (AMD EPYC).", "Together these used 2.1 vCPU-hours."]}}